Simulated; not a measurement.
{"formula": "YbFeON", "space_group": "Pca2_1", "property": "relaxed structure and formation energy", "method": {"name": "r²SCAN", "program": "our DFT code", "known_error": "On magnetic metals in our tests, it missed measured formation enthalpies by 0.08 eV per atom and volumes by 2% on average. Its competing phases and elements may have used any of our builds. Put on one zero, their energies agreed within 0.13 meV per atom in nine of ten, but about one magnetic run in fifty ended in another state."}, "notes": ["DFT took every step of the relaxation. No distortion of lower symmetry was looked for, except any that an order of spins or orbitals brings, so the crystal may be unstable against one.", "The hull is built from a list of measured and predicted phases of these elements, in the same method. Most of those were relaxed by a learned potential and then loosely by DFT, which in a few left the potential's cell as it was.", "In our tests the cohesive energies of 22 transition metals missed by 0.4 eV per atom on average, and a compound carries its elements' errors in proportion.", "Our list of phases has no other structure of this formula, so none was compared.", "r²SCAN binds trivalent Yb too weakly, by about 0.6 eV for each Yb atom beyond its usual error, and divalent YbCl₂ by 0.4, in our tests against measurement. It also puts Yb's filled 4f levels too high, which narrows the gap of a compound of divalent Yb or closes it.", "r²SCAN can give a metal moments that are too large, or that the real one lacks, and can choose the wrong order."], "caution": "Some of these results are doubtful; see the notes after them.", "values": {"formation_energy_eV_per_atom": -1.585, "energy_above_hull_meV_per_atom": 185, "cohesive_energy_eV_per_atom": 5.16, "band_gap_eV": 0.0, "states_at_fermi_level_per_eV_per_atom": 0.41, "unenhanced_sommerfeld_coefficient_mJ_per_K2_per_mol_of_atoms": 0.98, "density_g_per_cm3": 7.85, "volume_Å3_per_atom": 13.7, "magnetic_order": "antiferromagnetic", "kind_of_order_is_decided_in_this_method": false, "net_moment_μB_per_formula_unit": 0.0, "formation_energy_with_spin_orbit_eV_per_atom": -1.596, "band_gap_with_spin_orbit_eV": 0.0, "states_at_fermi_level_with_spin_orbit_per_eV_per_atom": null, "dimensions_of_bonding": 3, "is_polar": true, "nearest_neighbours_Å": {"Fe–N": 1.87, "Fe–O": 2.08, "Yb–O": 2.2}, "neighbours": {"Yb": "3 O (1 at 2.20, 1 at 2.22 and 1 at 2.24 Å), 1 N at 2.28 Å and 3 Fe (1 at 3.03, 1 at 3.20 and 1 at 3.22 Å) [YbO₃N tetrahedron, angles 98 to 119°]", "Fe": "3 N (1 at 1.87, 1 at 1.91 and 1 at 1.99 Å), 1 O at 2.08 Å and 3 Yb (1 at 3.03, 1 at 3.20 and 1 at 3.22 Å) [FeN₃O tetrahedron, angles 100 to 115°]", "O": "1 Fe at 2.08 Å and 3 Yb (1 at 2.20, 1 at 2.22 and 1 at 2.24 Å)", "N": "3 Fe (1 at 1.87, 1 at 1.91 and 1 at 1.99 Å) and 1 Yb at 2.28 Å"}, "shortest_distances_of_other_pairs_Å": {"Fe–Fe": 3.27, "Yb–Yb": 3.48}, "lowest_mixture_of_other_formulas": [{"formula": "Yb3O4", "space_group": "Pnma", "share_of_atoms": 0.389, "formation_energy_eV_per_atom": -3.452, "structure_is_from": "the Materials Project"}, {"formula": "FeN", "space_group": "F-43m", "share_of_atoms": 0.373, "formation_energy_eV_per_atom": -0.15, "structure_is_from": "the Materials Project"}, {"formula": "Yb3ON2", "space_group": "Immm", "share_of_atoms": 0.167, "formation_energy_eV_per_atom": -2.207, "structure_is_by_analogy": true}, {"formula": "Fe8N", "space_group": "I4/mmm", "share_of_atoms": 0.071, "formation_energy_eV_per_atom": -0.06, "structure_is_from": "the Materials Project"}], "energy_above_that_mixture_meV_per_atom": 185, "lower_form_from_a_second_start": {"space_group": "Pca2_1", "cell": {"a": 6.45, "b": 8.193, "c": 4.409}, "sites": [["Yb", "4a", 0.0563, 0.1452, 0], ["Fe", "4a", 0.1298, 0.5371, 0.0912], ["O", "4a", 0.1035, 0.0931, 0.5006], ["N", "4a", 0.0981, 0.6003, 0.4881]]}}, "structure": {"cell": {"a": 5.936, "b": 6.809, "c": 5.423}, "sites": [["Yb", "4a", 0.0659, 0.1612, 0], ["Fe", "4a", 0.0941, 0.6056, -0.0197], ["O", "4a", 0.0712, 0.1314, 0.411], ["N", "4a", 0.1234, 0.5815, 0.3304]], "relaxed_in": "r²SCAN", "before_relaxation": {"source": "a calculated one from the Open Quantum Materials Database", "space_group": "Pca2_1", "cell": {"a": 6.161, "b": 7.166, "c": 4.977}, "sites": [["Yb", "4a", 0.0754, 0.1469, 0], ["Fe", "4a", 0.0839, 0.6104, 0.0082], ["O", "4a", 0.0612, 0.1417, 0.469], ["N", "4a", 0.1136, 0.5882, 0.3975]]}}, "notes_on_the_results": {"notes": ["The values with spin–orbit coupling rest on a further run, with no atom moved and the spins started along c. All the others leave it out. In our tests on six compounds, our DFT code and VASP differed by 0.01 eV per atom on average in the coupling's effect on the formation energy. The states vary steeply with energy near the Fermi level, so their average can be far from the density at that level itself.", "The states at the Fermi level are averaged over about 0.1 eV. Its bands overlap so little that this average may be what gives it most of them, so they and the Sommerfeld coefficient are only rough.", "A second start reached a lower form with another magnetic state, so the kind of order isn't decided.", "Through its 3 O and 1 N, Yb shares corners with 6 Yb (Yb–O–Yb 103 to 113°) and 6 Fe. Through its 1 O and 3 N, Fe shares corners with 6 Yb and 6 Fe (Fe–N–Fe 114 to 120°).", "Started from a learned potential's guess instead, DFT relaxes the crystal into another form, with space group Pca2_1 and 14.56 Å³ per atom, which is 29 meV per atom lower, and which the energy above the hull doesn't count. That form is ferrimagnetic, with moments of up to 2.63 μB within atomic spheres.", "Neighbours in that form: Yb has 4 O at 2.21 to 2.27 Å, 1 N at 2.31 Å and 1 Fe at 3.27 Å [distorted YbO₄N trigonal bipyramid]. Fe has 3 N (1 at 1.84, 1 at 1.89 and 1 at 1.91 Å), 4 Fe (2 at 2.70 and 2 at 2.83 Å) and 1 Yb at 3.27 Å. O has 4 Yb at 2.21 to 2.27 Å. N has 3 Fe (1 at 1.84, 1 at 1.89 and 1 at 1.91 Å) and 1 Yb at 2.31 Å. The shortest Yb–Yb distance is 3.32 Å.", "The other values and the later notes are of the crystal, and not of that form.", "The formation energy is relative to fcc Yb, ferromagnetic bcc Fe, O₂ molecules and N₂ molecules.", "Any gap is under 0.05 eV, as the valence and conduction bands touch or nearly do."]}, "run_times": {"relaxation_and_ground_state": ["The learned potential PET-OMat, first guess at the structure, which DFT may not use (16 atoms): 11 s on 4 vCPUs (AMD EPYC).", "Our DFT code, r²SCAN single point, 5 runs (16 atoms): from 31 s (200 k-points, light settings) to 99 s (192 k-points, light settings) on 4 vCPUs (Intel Xeon), summing to 5.1 min.", "Our DFT code, r²SCAN single point, 151 runs (spin-polarised): from 20 s (16 atoms, 200 k-points, light settings) to 2.9 min (16 atoms, 192 k-points, light settings) on 16 vCPUs, summing to 2.7 h.", "Our DFT code, r²SCAN relaxation, 24 runs (spin-polarised): from 17 s (16 atoms, 72 k-points, 2 steps) to 4.7 min (16 atoms, 360 k-points, 5 steps) on 16 vCPUs, summing to 50 min.", "Our DFT code, r²SCAN single point with band energies (16 atoms, 384 k-points, bands at 283 k-points, spin-polarised): 2.5 min on 16 vCPUs (Intel Xeon).", "Our DFT code, r²SCAN single point with density of states (16 atoms, 108 k-points, 864-point k-mesh for the density of states, spin-polarised): 5.0 min on 16 vCPUs (Intel Xeon).", "Our DFT code, r²SCAN+SOC single point with density of states (16 atoms, 108 k-points, 864-point k-mesh for the density of states): 36 min on 16 vCPUs (Intel Xeon).", "Together these used 68 vCPU-hours."]}}